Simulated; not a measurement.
{"formula": "CaSO4", "space_group": "P2_1/c", "property": "refractive index and optical absorption", "method": {"name": "r²SCAN by independent particles, moved to HSE06's gap, without excitons, local fields, phonons or spin–orbit coupling", "program": "dft", "known_error": "In our tests on 54 crystals with direct gaps over 1.2 eV, it missed the refractive index measured below the gap by 3% on average, while Abbe numbers were about a quarter too high, and absorption near the edge was often only half the measured."}, "notes": ["The onsets share the error of HSE06's gap. In our tests on 19 crystals other than halides to which it gave over 6 eV, HSE06 missed the measured gap, mostly an edge of absorption, by 0.65 eV on average, and was usually too narrow.", "The remaining notes are on the crystal's structure and ground state.", "A real form can lie above another if it is made at high pressure or temperature. DFT can also misrank two forms, as r²SCAN puts rutile above anatase, and hcp Co above bcc.", "The gap in r²SCAN is typically 20 to 30% too narrow, by our tests."], "values": {"refractive_index_at_long_wavelengths": 1.66, "electronic_permittivity": 2.76, "refractive_index_at_589_nm": 1.67, "refractive_index_at_589_nm_by_polarisation": {"along b": 1.66, "nearly perpendicular to the ab plane": 1.67, "at 3° from a": 1.69}, "birefringence_at_long_wavelengths": 0.035, "birefringence_at_589_nm": 0.037, "abbe_number": 80, "onset_of_direct_absorption_at_1_per_μm_eV": 8.75, "onset_above_band_gap_eV": 0.54, "onset_of_direct_absorption_at_10_per_μm_eV": 8.89, "direct_absorption_at_589_nm_per_μm": 0, "efficiency_of_an_ideal_solar_cell_0.5_μm_thick_by_direct_absorption_percent": 0.0}, "measured": ["Measured on CaSO4 (anhydrite, Cmcm): electronic permittivity 2.5 (polycrystal, at optical frequencies).", "Measured on CaSO4 (orthorhombic, Cmcm): refractive index 1.569 (single value listed).", "Measured on CaSO4 (γ-anhydrite (soluble anhydrite, hexagonal), P6222): refractive index 1.5 (at 589 nm, in the basal plane, varies with preparation method and temperature).", "Measured on CaSO4 (anhydrite, Cmcm): refractive index 1.575.", "Measured on CaSO4 (γ (soluble anhydrite), hexagonal, P6222): refractive index 1.505 (at 589 nm, in the basal plane, may retain under 0.05 H2O).", "Measured on CaSO4 (anhydrite, Cmcm): refractive index 1.569 (at 589 nm).", "Measured on CaSO4 (γ, P6222): refractive index 1.505 (at 589 nm, in the basal plane).", "Measured on CaSO4 (anhydrite, Cmcm): size of the birefringence 0.044 (at 589 nm, gamma minus alpha).", "Measured on CaSO4 (anhydrite, Cmcm): size of the birefringence 0.044 (single crystal, average value for the natural mineral)."], "structure": {"cell": {"a": 6.357, "b": 6.893, "c": 8.092, "beta": 126.53}, "sites": [["Ca", "4e", 0.1847, 0.1555, 0.2809], ["S", "4e", 0.3104, 0.662, 0.1965], ["O", "4e", 0.1306, 0.6678, 0.6205], ["O", "4e", 0.1944, 0.5096, 0.2481], ["O", "4e", 0.3329, 0.6011, 0.0324], ["O", "4e", 0.4214, 0.2096, 0.1253]], "relaxed_in": "r²SCAN", "starting_structure": "a calculated one from the Materials Project"}, "ground_state": {"method": "r²SCAN", "program": "dft", "energy_above_hull_meV_per_atom": 14, "magnetic_order": "none"}, "notes_on_the_results": {"notes": ["Every transition is moved up by 1.17 eV, which makes the least direct gap 8.21 eV, as in HSE06. That is also its band gap.", "The transition across r²SCAN's least direct gap, at Γ, is forbidden or nearly so: its Kane energy 2|p|²/m is under 0.01 eV. The first transition at that point whose mean Kane energy is 1 eV or more lies 1.11 eV higher.", "Direct absorption that is under 1 per μm, but can still matter in a thick piece, begins at the least direct gap of 8.21 eV.", "Some polarisation reaches 1 per μm at 8.74 eV, and at 8.82 eV all of them do, a spread of 0.08 eV. The first polarisation lies at 59° from c and the last along b, 90° apart.", "Up to 15 eV, the mean ε₂, smoothed, has peaks of 3.1 at 9.9 eV and 4.7 at 12.0 eV.", "The remaining notes are on the crystal's structure and ground state.", "The crystal lies 14 meV per atom above another structure of this formula, a measured one (COD 9017811) in space group Cmcm."]}, "run_times": {"this_property": ["HSE06 single point with band energies (24 atoms, 3×3×3 k-mesh, bands at 9 k-points): 19 s on 16 vCPUs (AMD EPYC).", "r²SCAN single point with independent-particle optics, 2 runs (24 atoms, 60 k-points): 35 s (1 k-point for the optics, 70 empty bands) and 15 min (94 empty bands) on 4 vCPUs.", "Together these used 66 vCPU-minutes."]}}